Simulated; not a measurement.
{"formula": "Tl3PaNp3S8", "space_group": "R-3m", "property": "a calculation that gave no result", "of": {"calculation": "relaxation and ground state"}, "method": {"name": "r²SCAN+rVV10", "program": "dft"}, "structure": {"left_out_as_possibly_compressed": true, "relaxed_in": null, "starting_structure": "a calculated one from the Alexandria database"}, "notes_on_the_results": {"notes": ["The electrons settled in another state when the bands were calculated."]}, "run_times": {"relaxation_and_ground_state": ["The learned potential PET-OMat, first guess at the structure, which DFT may not use (15 atoms): 6 s on 4 vCPUs (AMD EPYC).", "r²SCAN+rVV10 single point (15 atoms, 25 k-points, spin-polarised): 4.8 min on 4 vCPUs (Intel Xeon).", "r²SCAN+rVV10 single point, 11 runs (spin-polarised, light settings): from 42 s (15 atoms, 128 k-points) to 5.3 min (30 atoms, 64 k-points) on 16 vCPUs (Intel Xeon), summing to 26 min.", "r²SCAN+rVV10 relaxation, with its SCF unconverged, 2 runs (spin-polarised): 2.8 min (15 atoms, 100 k-points) and 4.7 min (30 atoms, 36 k-points) on 16 vCPUs (Intel Xeon).", "r²SCAN+rVV10 relaxation, 4 runs (spin-polarised): from 2.8 min (15 atoms, 6×6×6 k-mesh, 2 steps) to 19 min (15 atoms, 100 k-points, 9 steps) on 16 vCPUs (Intel Xeon), summing to 35 min.", "r²SCAN+rVV10 relaxation (30 atoms, 36 k-points, spin-polarised, 6 steps): 20 min on 32 vCPUs (Intel Xeon).", "r²SCAN+rVV10 single point with band energies, 4 runs (30 atoms, 36 k-points, bands at 40 k-points, spin-polarised): 2.8 to 11 min each on 16 vCPUs, summing to 22 min.", "r²SCAN+rVV10 single point with band energies (30 atoms, 36 k-points, bands at 40 k-points, spin-polarised): 9.3 min on 32 vCPUs (Intel Xeon).", "Together these used 40 vCPU-hours."]}}